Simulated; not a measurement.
{"material": "amorphous Ca₂Sc₂O₅ on 4H-SiC", "family": "amorphous insulators on GaN and silicon carbide", "design": {"channel": "4H-SiC", "host": "Ca", "guest": "Sc", "share": 0.5, "nitrogen": 0}, "what": "one periodic stack of amorphous Ca₂Sc₂O₅ and 4H-SiC(0001), with two interfaces", "formula": "Ca22Sc22C120H24O67Si120", "method": "Quenched from the melt with the learned potential PET-MAD, and partly relaxed in r²SCAN with the channel's inner planes held. The barriers use this stack's line-up, HSE06 edges for the channel, and dielectric-dependent PBE0 edges for the vibrating glass. The channel is two mirrored halves, whose backs are capped with hydrogen and face each other across a gap.", "check_against_measurements": {"summary": "Barriers for holes were compared with 18 photoemission values from three groups, mostly of simple oxides on GaN. A change of insulator within one group's values was 0.63 eV off, against 1.03 eV for predicting no change, but among the metal oxides alone it was hardly better than predicting no change. Barriers for electrons failed the same check (1.6 eV off, no better than no change), and oxynitrides, the interface's own dipole and the other properties are unchecked.", "properties": {"barrier for holes": {"bar": "missed, with an error in a change of 0.63 eV, where 0.5 was allowed and predicting no change gives 1.03", "least_change_taken_as_resolved": "0.65 eV"}}, "failed": {"barrier for electrons": "an error in a change of 1.63 eV, against a bar of 0.50 and 1.60 for predicting no change"}}, "known_limit": "Against 12 measured cases on GaN and SiC, ten of this method's conduction edges were within about 0.8 eV, as often high as low. MgO's was about 3 eV too low, and that of an oxide of Al and Ti 1.5 eV too high. So a change in the barrier for electrons between insulators was no better than predicting none.", "caveats": ["By our own rule, a cell is partly crystallised if its cations' strongest Bragg peak is over half a perfect crystal's. Glassy ones have 0.15 to 0.4 of it, and some lie between.", "The hybrid's gaps of these glasses can miss those of real films by about 2 eV either way. Silica's is 9.9 eV against a measured 8.9 (Afanas'ev and Stesmans, 2000), and MgO's barriers on GaN are 2.3 eV for holes and 0.1 for electrons, against a measured 1.2 and 2.8 (Supardan and colleagues, 2019)."], "quench_ps": 13.8, "partly_crystallised": false, "strongest_bragg_peak_of_the_cations": 0.33, "barriers_ev": {"electrons": 0.642, "holes": 1.871}, "r2scan_gap_at_one_k_point_ev": 1.66, "largest_force_left_ev_angstrom": 0.022, "structure_from_learned_potential": {"lattice_angstrom": [[9.228, 5.328, 0.0], [-9.228, 5.328, 0.0], [0.0, 0.0, 47.104]], "sites_fractional": [["Si", 0.9961, 0.5005, 0.5826], ["Si", 0.1661, 0.8346, 0.5825], ["Si", 0.0003, 0.0041, 0.5818], ["Si", 0.1692, 0.3411, 0.5819], ["Si", 0.3327, 0.6691, 0.5835], ["Si", 0.3313, 0.1652, 0.5808], ["Si", 0.5026, 0.5015, 0.5841], ["Si", 0.6634, 0.8333, 0.5829], ["Si", 0.4993, 0.0032, 0.5829], ["Si", 0.6672, 0.335, 0.5735], ["Si", 0.8325, 0.6748, 0.5824], ["Si", 0.839, 0.1683, 0.5834], ["C", 0.1646, 0.6666, 0.5694], ["C", 0.3328, 0.0001, 0.568], ["C", 0.1667, 0.171, 0.5684], ["C", 0.3375, 0.5043, 0.5694], ["C", 0.4982, 0.8358, 0.5691], ["C", 0.4991, 0.334, 0.5685], ["C", 0.6645, 0.6673, 0.5687], ["C", 0.8322, 0.0005, 0.5689], ["C", 0.6704, 0.1684, 0.5691], ["C", 0.8324, 0.505, 0.5684], ["C", 0.0011, 0.8373, 0.5686], ["C", 0.9998, 0.3359, 0.5686], ["Si", 0.1668, 0.6667, 0.529], ["Si", 0.3326, 0.999, 0.5284], ["Si", 0.166, 0.1671, 0.5284], ["Si", 0.3345, 0.5015, 0.529], ["Si", 0.4991, 0.8331, 0.529], ["Si", 0.4991, 0.3338, 0.5276], ["Si", 0.6658, 0.667, 0.5288], ["Si", 0.8332, 0.9999, 0.5288], ["Si", 0.6675, 0.1658, 0.5279], ["Si", 0.834, 0.5018, 0.5276], ["Si", 0.0002, 0.8344, 0.5286], ["Si", 0.0003, 0.3337, 0.5286], ["C", 0.1667, 0.5, 0.5151], ["C", 0.3333, 0.8333, 0.5151], ["C", 0.1667, 1.0, 0.5151], ["C", 0.3333, 0.3333, 0.5151], ["C", 0.5, 0.6667, 0.5151], ["C", 0.5, 0.1667, 0.5151], ["C", 0.6667, 0.5, 0.5151], ["C", 0.8333, 0.8333, 0.5151], ["C", 0.6667, 1.0, 0.5151], ["C", 0.8333, 0.3333, 0.5151], ["C", 0.0, 0.6667, 0.5151], ["C", 0.0, 0.1667, 0.5151], ["Si", 0.1667, 0.5, 0.4749], ["Si", 0.3333, 0.8333, 0.4749], ["Si", 0.1667, 1.0, 0.4749], ["Si", 0.3333, 0.3333, 0.4749], ["Si", 0.5, 0.6667, 0.4749], ["Si", 0.5, 0.1667, 0.4749], ["Si", 0.6667, 0.5, 0.4749], ["Si", 0.8333, 0.8333, 0.4749], ["Si", 0.6667, 1.0, 0.4749], ["Si", 0.8333, 0.3333, 0.4749], ["Si", 0.0, 0.6667, 0.4749], ["Si", 0.0, 0.1667, 0.4749], ["C", 0.1667, 0.6667, 0.4615], ["C", 0.3333, 0.0, 0.4615], ["C", 0.1667, 0.1667, 0.4615], ["C", 0.3333, 0.5, 0.4615], ["C", 0.5, 0.8333, 0.4615], ["C", 0.5, 0.3333, 0.4615], ["C", 0.6667, 0.6667, 0.4615], ["C", 0.8333, 0.0, 0.4615], ["C", 0.6667, 0.1667, 0.4615], ["C", 0.8333, 0.5, 0.4615], ["C", 0.0, 0.8333, 0.4615], ["C", 0.0, 0.3333, 0.4615], ["Si", 0.1667, 0.6667, 0.4214], ["Si", 0.3333, 0.0, 0.4214], ["Si", 0.1667, 0.1667, 0.4214], ["Si", 0.3333, 0.5, 0.4214], ["Si", 0.5, 0.8333, 0.4214], ["Si", 0.5, 0.3333, 0.4214], ["Si", 0.6667, 0.6667, 0.4214], ["Si", 0.8333, 0.0, 0.4214], ["Si", 0.6667, 0.1667, 0.4214], ["Si", 0.8333, 0.5, 0.4214], ["Si", 0.0, 0.8333, 0.4214], ["Si", 0.0, 0.3333, 0.4214], ["C", 1.0, 0.5, 0.4082], ["C", 0.1667, 0.8333, 0.4082], ["C", 0.0, 0.0, 0.4082], ["C", 0.1667, 0.3333, 0.4082], ["C", 0.3333, 0.6667, 0.4082], ["C", 0.3333, 0.1667, 0.4082], ["C", 0.5, 0.5, 0.4082], ["C", 0.6667, 0.8333, 0.4082], ["C", 0.5, 1.0, 0.4082], ["C", 0.6667, 0.3333, 0.4082], ["C", 0.8333, 0.6667, 0.4082], ["C", 0.8333, 0.1667, 0.4082], ["Si", 1.0, 0.5, 0.368], ["Si", 0.1667, 0.8333, 0.368], ["Si", 0.0, 0.0, 0.368], ["Si", 0.1667, 0.3333, 0.368], ["Si", 0.3333, 0.6667, 0.368], ["Si", 0.3333, 0.1667, 0.368], ["Si", 0.5, 0.5, 0.368], ["Si", 0.6667, 0.8333, 0.368], ["Si", 0.5, 1.0, 0.368], ["Si", 0.6667, 0.3333, 0.368], ["Si", 0.8333, 0.6667, 0.368], ["Si", 0.8333, 0.1667, 0.368], ["C", 0.1667, 0.6667, 0.3546], ["C", 0.3333, 0.0, 0.3546], ["C", 0.1667, 0.1667, 0.3546], ["C", 0.3333, 0.5, 0.3546], ["C", 0.5, 0.8333, 0.3546], ["C", 0.5, 0.3333, 0.3546], ["C", 0.6667, 0.6667, 0.3546], ["C", 0.8333, 0.0, 0.3546], ["C", 0.6667, 0.1667, 0.3546], ["C", 0.8333, 0.5, 0.3546], ["C", 0.0, 0.8333, 0.3546], ["C", 0.0, 0.3333, 0.3546], ["H", 0.1667, 0.6667, 0.3319], ["H", 0.3333, 0.0, 0.3319], ["H", 0.1667, 0.1667, 0.3319], ["H", 0.3333, 0.5, 0.3319], ["H", 0.5, 0.8333, 0.3319], ["H", 0.5, 0.3333, 0.3319], ["H", 0.6667, 0.6667, 0.3319], ["H", 0.8333, 0.0, 0.3319], ["H", 0.6667, 0.1667, 0.3319], ["H", 0.8333, 0.5, 0.3319], ["H", 0.0, 0.8333, 0.3319], ["H", 0.0, 0.3333, 0.3319], ["Si", 0.9962, 0.4949, 0.9992], ["Si", 0.1645, 0.8309, 0.9991], ["Si", 0.9963, 0.9995, 0.9979], ["Si", 0.1665, 0.3293, 0.9992], ["Si", 0.3291, 0.6599, 0.9987], ["Si", 0.3316, 0.1629, 0.9987], ["Si", 0.4992, 0.4982, 0.9984], ["Si", 0.661, 0.8317, 0.9989], ["Si", 0.4958, 0.9916, 0.0001], ["Si", 0.6628, 0.3311, 0.0012], ["Si", 0.8339, 0.6631, 0.9991], ["Si", 0.8297, 0.1634, 0.0089], ["C", 0.1628, 0.6624, 0.0126], ["C", 0.3319, 0.997, 0.0129], ["C", 0.1649, 0.1626, 0.0125], ["C", 0.3313, 0.4963, 0.013], ["C", 0.495, 0.8274, 0.0133], ["C", 0.4963, 0.3303, 0.0132], ["C", 0.6667, 0.6664, 0.0124], ["C", 0.8301, 0.9962, 0.0136], ["C", 0.6617, 0.1622, 0.0141], ["C", 0.8318, 0.4959, 0.0135], ["C", 0.9987, 0.8334, 0.0123], ["C", 0.9989, 0.3306, 0.0135], ["Si", 0.166, 0.6663, 0.0529], ["Si", 0.3325, 0.9992, 0.0531], ["Si", 0.1671, 0.1659, 0.0528], ["Si", 0.3335, 0.4995, 0.0529], ["Si", 0.4984, 0.8314, 0.0533], ["Si", 0.4988, 0.3332, 0.0532], ["Si", 0.6663, 0.6664, 0.0527], ["Si", 0.833, 0.9982, 0.0542], ["Si", 0.6649, 0.1658, 0.0546], ["Si", 0.8334, 0.5002, 0.0534], ["Si", 0.0001, 0.8337, 0.0527], ["Si", 0.001, 0.3341, 0.0542], ["C", 0.1667, 0.5, 0.0667], ["C", 0.3333, 0.8333, 0.0667], ["C", 0.1667, 1.0, 0.0667], ["C", 0.3333, 0.3333, 0.0667], ["C", 0.5, 0.6667, 0.0667], ["C", 0.5, 0.1667, 0.0667], ["C", 0.6667, 0.5, 0.0667], ["C", 0.8333, 0.8333, 0.0667], ["C", 0.6667, 1.0, 0.0667], ["C", 0.8333, 0.3333, 0.0667], ["C", 0.0, 0.6667, 0.0667], ["C", 0.0, 0.1667, 0.0667], ["Si", 0.1667, 0.5, 0.1069], ["Si", 0.3333, 0.8333, 0.1069], ["Si", 0.1667, 1.0, 0.1069], ["Si", 0.3333, 0.3333, 0.1069], ["Si", 0.5, 0.6667, 0.1069], ["Si", 0.5, 0.1667, 0.1069], ["Si", 0.6667, 0.5, 0.1069], ["Si", 0.8333, 0.8333, 0.1069], ["Si", 0.6667, 1.0, 0.1069], ["Si", 0.8333, 0.3333, 0.1069], ["Si", 0.0, 0.6667, 0.1069], ["Si", 0.0, 0.1667, 0.1069], ["C", 0.1667, 0.6667, 0.1203], ["C", 0.3333, 0.0, 0.1203], ["C", 0.1667, 0.1667, 0.1203], ["C", 0.3333, 0.5, 0.1203], ["C", 0.5, 0.8333, 0.1203], ["C", 0.5, 0.3333, 0.1203], ["C", 0.6667, 0.6667, 0.1203], ["C", 0.8333, 0.0, 0.1203], ["C", 0.6667, 0.1667, 0.1203], ["C", 0.8333, 0.5, 0.1203], ["C", 0.0, 0.8333, 0.1203], ["C", 0.0, 0.3333, 0.1203], ["Si", 0.1667, 0.6667, 0.1604], ["Si", 0.3333, 0.0, 0.1604], ["Si", 0.1667, 0.1667, 0.1604], ["Si", 0.3333, 0.5, 0.1604], ["Si", 0.5, 0.8333, 0.1604], ["Si", 0.5, 0.3333, 0.1604], ["Si", 0.6667, 0.6667, 0.1604], ["Si", 0.8333, 0.0, 0.1604], ["Si", 0.6667, 0.1667, 0.1604], ["Si", 0.8333, 0.5, 0.1604], ["Si", 0.0, 0.8333, 0.1604], ["Si", 0.0, 0.3333, 0.1604], ["C", 1.0, 0.5, 0.1736], ["C", 0.1667, 0.8333, 0.1736], ["C", 0.0, 0.0, 0.1736], ["C", 0.1667, 0.3333, 0.1736], ["C", 0.3333, 0.6667, 0.1736], ["C", 0.3333, 0.1667, 0.1736], ["C", 0.5, 0.5, 0.1736], ["C", 0.6667, 0.8333, 0.1736], ["C", 0.5, 1.0, 0.1736], ["C", 0.6667, 0.3333, 0.1736], ["C", 0.8333, 0.6667, 0.1736], ["C", 0.8333, 0.1667, 0.1736], ["Si", 1.0, 0.5, 0.2138], ["Si", 0.1667, 0.8333, 0.2138], ["Si", 0.0, 0.0, 0.2138], ["Si", 0.1667, 0.3333, 0.2138], ["Si", 0.3333, 0.6667, 0.2138], ["Si", 0.3333, 0.1667, 0.2138], ["Si", 0.5, 0.5, 0.2138], ["Si", 0.6667, 0.8333, 0.2138], ["Si", 0.5, 1.0, 0.2138], ["Si", 0.6667, 0.3333, 0.2138], ["Si", 0.8333, 0.6667, 0.2138], ["Si", 0.8333, 0.1667, 0.2138], ["C", 0.1667, 0.6667, 0.2272], ["C", 0.3333, 0.0, 0.2272], ["C", 0.1667, 0.1667, 0.2272], ["C", 0.3333, 0.5, 0.2272], ["C", 0.5, 0.8333, 0.2272], ["C", 0.5, 0.3333, 0.2272], ["C", 0.6667, 0.6667, 0.2272], ["C", 0.8333, 0.0, 0.2272], ["C", 0.6667, 0.1667, 0.2272], ["C", 0.8333, 0.5, 0.2272], ["C", 0.0, 0.8333, 0.2272], ["C", 0.0, 0.3333, 0.2272], ["H", 0.1667, 0.6667, 0.2499], ["H", 0.3333, 0.0, 0.2499], ["H", 0.1667, 0.1667, 0.2499], ["H", 0.3333, 0.5, 0.2499], ["H", 0.5, 0.8333, 0.2499], ["H", 0.5, 0.3333, 0.2499], ["H", 0.6667, 0.6667, 0.2499], ["H", 0.8333, 0.0, 0.2499], ["H", 0.6667, 0.1667, 0.2499], ["H", 0.8333, 0.5, 0.2499], ["H", 0.0, 0.8333, 0.2499], ["H", 0.0, 0.3333, 0.2499], ["Sc", 0.0256, 0.4069, 0.7697], ["Ca", 0.1382, 0.9875, 0.9356], ["O", 0.1076, 0.9194, 0.8894], ["O", 0.5303, 0.3699, 0.7311], ["Sc", 0.8757, 0.6232, 0.7736], ["Sc", 0.5163, 0.3013, 0.7719], ["O", 0.2025, 0.1982, 0.664], ["O", 0.3352, 0.1525, 0.9636], ["Sc", 0.1774, 0.009, 0.6401], ["Sc", 0.3572, 0.4119, 0.7334], ["O", 0.344, 0.08, 0.7774], ["O", 0.8217, 0.6407, 0.7343], ["Sc", 0.4548, 0.7749, 0.703], ["O", 0.4616, 0.5799, 0.6997], ["Ca", 0.6346, 0.9142, 0.7581], ["O", 0.9108, 0.3587, 0.7311], ["O", 0.7769, 0.2611, 0.9144], ["Ca", 0.9406, 0.0217, 0.8806], ["Ca", 0.5096, 0.8402, 0.9277], ["O", 0.9665, 0.5821, 0.6865], ["O", 0.6606, 0.3161, 0.6648], ["O", 0.717, 0.8778, 0.7189], ["O", 0.1838, 0.2072, 0.7272], ["Ca", 0.4957, 0.6554, 0.6465], ["O", 0.9605, 0.1997, 0.7802], ["O", 0.6356, 0.9736, 0.8034], ["Sc", 0.1241, 0.6665, 0.8116], ["O", 0.4911, 0.9921, 0.8483], ["O", 0.9877, 0.29, 0.6731], ["O", 0.292, 0.7187, 0.9098], ["O", 0.2035, 0.4718, 0.7389], ["Ca", 0.8247, 0.84, 0.6469], ["O", 0.2596, 0.6655, 0.6834], ["Ca", 0.1532, 0.1365, 0.7741], ["O", 0.3282, 0.04, 0.6703], ["O", 0.7551, 0.6655, 0.6806], ["Sc", 0.205, 0.0729, 0.6985], ["O", 0.5619, 0.6878, 0.8419], ["O", 0.8497, 0.1644, 0.6179], ["O", 0.5057, 0.4879, 0.6186], ["Ca", 0.9402, 0.2091, 0.9418], ["O", 0.0272, 0.9224, 0.6743], ["Ca", 0.6995, 0.7011, 0.9401], ["O", 0.5055, 0.6618, 0.758], ["Sc", 0.5047, 0.1509, 0.9437], ["O", 0.5042, 0.9954, 0.9655], ["Sc", 0.9554, 0.707, 0.8807], ["Sc", 0.0933, 0.5425, 0.7124], ["Ca", 0.4505, 0.2985, 0.6517], ["O", 0.1224, 0.9108, 0.7272], ["O", 0.4647, 0.0626, 0.9065], ["O", 0.409, 0.8542, 0.7389], ["Sc", 0.6528, 0.1327, 0.883], ["O", 0.995, 0.4811, 0.9645], ["O", 0.1675, 0.8308, 0.9641], ["Ca", 0.7372, 0.4017, 0.7089], ["O", 0.1663, 0.356, 0.6165], ["O", 0.3279, 0.6679, 0.6184], ["Ca", 0.35, 0.8586, 0.6477], ["O", 0.8364, 0.6857, 0.6163], ["O", 0.8402, 0.6508, 0.9651], ["O", 0.9976, 0.6008, 0.9101], ["O", 0.9736, 0.4972, 0.6165], ["O", 0.9309, 0.4919, 0.7956], ["Ca", 0.3213, 0.4631, 0.9334], ["Ca", 0.2909, 0.8746, 0.8777], ["O", 0.6709, 0.5097, 0.7913], ["Sc", 0.6586, 0.6702, 0.718], ["O", 0.9832, 0.0081, 0.9638], ["O", 0.8166, 0.7793, 0.8958], ["O", 0.0561, 0.2546, 0.9023], ["Sc", 0.0411, 0.2008, 0.6423], ["O", 0.6614, 0.85, 0.9649], ["Ca", 0.7463, 0.413, 0.8279], ["O", 0.6548, 0.3139, 0.9671], ["Ca", 0.9647, 0.1897, 0.7151], ["O", 0.0079, 0.0145, 0.6172], ["Ca", 0.9891, 0.4073, 0.8819], ["O", 0.5505, 0.8842, 0.6694], ["O", 0.5091, 0.0208, 0.6167], ["Ca", 0.8246, 0.5268, 0.6468], ["O", 0.1536, 0.3245, 0.9653], ["Sc", 0.9597, 0.7527, 0.7016], ["O", 0.1114, 0.6485, 0.7491], ["O", 0.6231, 0.2242, 0.797], ["Ca", 0.8103, 0.4647, 0.936], ["Ca", 0.4912, 0.5602, 0.801], ["O", 0.7481, 0.531, 0.868], ["O", 0.1718, 0.8446, 0.6172], ["Ca", 0.1311, 0.5116, 0.6469], ["Sc", 0.8269, 0.1525, 0.8147], ["O", 0.6582, 0.8249, 0.617], ["O", 0.3225, 0.6557, 0.9641], ["O", 0.0852, 0.6708, 0.852], ["O", 0.5163, 0.6062, 0.9086], ["Sc", 0.637, 0.6332, 0.8761], ["O", 0.8459, 0.0124, 0.838], ["O", 0.8087, 0.2581, 0.8503], ["O", 0.6726, 0.9593, 0.8874], ["O", 0.5021, 0.5007, 0.9643], ["Sc", 0.2259, 0.8771, 0.7593], ["Sc", 0.4722, 0.0236, 0.8068], ["Sc", 0.1569, 0.6654, 0.9406], ["O", 0.3575, 0.3512, 0.7762], ["O", 0.3199, 0.8165, 0.7937], ["O", 0.2015, 0.5317, 0.7967], ["Sc", 0.3148, 0.6611, 0.7636], ["Ca", 0.6766, 0.1216, 0.6506], ["O", 0.0492, 0.7944, 0.7894], ["Sc", 0.6261, 0.8933, 0.8451], ["O", 0.3302, 0.1643, 0.6149]]}, "structure_after_r2scan": {"lattice_angstrom": [[9.228, 5.328, 0.0], [-9.228, 5.328, 0.0], [0.0, 0.0, 47.104]], "sites_fractional": [["Si", 0.9966, 0.4995, 0.5823], ["Si", 0.1675, 0.8341, 0.5825], ["Si", 0.0004, 0.0027, 0.5817], ["Si", 0.1695, 0.341, 0.5819], ["Si", 0.3327, 0.6688, 0.5833], ["Si", 0.3316, 0.1649, 0.5808], ["Si", 0.5033, 0.5006, 0.5837], ["Si", 0.6634, 0.8316, 0.5828], ["Si", 0.5008, 0.0034, 0.583], ["Si", 0.6675, 0.3342, 0.5739], ["Si", 0.8331, 0.6742, 0.5823], ["Si", 0.8396, 0.1672, 0.5829], ["C", 0.165, 0.6662, 0.5693], ["C", 0.3338, 0.0001, 0.5682], ["C", 0.1667, 0.1707, 0.5686], ["C", 0.3378, 0.5039, 0.5694], ["C", 0.4988, 0.8356, 0.5692], ["C", 0.4993, 0.3331, 0.5684], ["C", 0.6652, 0.6666, 0.5685], ["C", 0.8322, 0.9989, 0.5689], ["C", 0.671, 0.1681, 0.569], ["C", 0.8327, 0.5044, 0.5684], ["C", 0.0023, 0.8367, 0.5687], ["C", 0.0005, 0.3355, 0.5684], ["Si", 0.1669, 0.6666, 0.529], ["Si", 0.3328, 0.9988, 0.5286], ["Si", 0.1659, 0.167, 0.5286], ["Si", 0.3346, 0.5015, 0.5291], ["Si", 0.4991, 0.8331, 0.5291], ["Si", 0.4993, 0.3336, 0.5276], ["Si", 0.6659, 0.6669, 0.5288], ["Si", 0.8333, 0.9995, 0.5288], ["Si", 0.6676, 0.166, 0.5279], ["Si", 0.8337, 0.5014, 0.5277], ["Si", 0.0004, 0.8343, 0.5287], ["Si", 0.0005, 0.3336, 0.5286], ["C", 0.1667, 0.5, 0.5151], ["C", 0.3333, 0.8333, 0.5151], ["C", 0.1667, 1.0, 0.5151], ["C", 0.3333, 0.3333, 0.5151], ["C", 0.5, 0.6667, 0.5151], ["C", 0.5, 0.1667, 0.5151], ["C", 0.6667, 0.5, 0.5151], ["C", 0.8333, 0.8333, 0.5151], ["C", 0.6667, 1.0, 0.5151], ["C", 0.8333, 0.3333, 0.5151], ["C", 0.0, 0.6667, 0.5151], ["C", 0.0, 0.1667, 0.5151], ["Si", 0.1667, 0.5, 0.4749], ["Si", 0.3333, 0.8333, 0.4749], ["Si", 0.1667, 1.0, 0.4749], ["Si", 0.3333, 0.3333, 0.4749], ["Si", 0.5, 0.6667, 0.4749], ["Si", 0.5, 0.1667, 0.4749], ["Si", 0.6667, 0.5, 0.4749], ["Si", 0.8333, 0.8333, 0.4749], ["Si", 0.6667, 1.0, 0.4749], ["Si", 0.8333, 0.3333, 0.4749], ["Si", 0.0, 0.6667, 0.4749], ["Si", 0.0, 0.1667, 0.4749], ["C", 0.1667, 0.6667, 0.4615], ["C", 0.3333, 0.0, 0.4615], ["C", 0.1667, 0.1667, 0.4615], ["C", 0.3333, 0.5, 0.4615], ["C", 0.5, 0.8333, 0.4615], ["C", 0.5, 0.3333, 0.4615], ["C", 0.6667, 0.6667, 0.4615], ["C", 0.8333, 0.0, 0.4615], ["C", 0.6667, 0.1667, 0.4615], ["C", 0.8333, 0.5, 0.4615], ["C", 0.0, 0.8333, 0.4615], ["C", 0.0, 0.3333, 0.4615], ["Si", 0.1667, 0.6667, 0.4214], ["Si", 0.3333, 0.0, 0.4214], ["Si", 0.1667, 0.1667, 0.4214], ["Si", 0.3333, 0.5, 0.4214], ["Si", 0.5, 0.8333, 0.4214], ["Si", 0.5, 0.3333, 0.4214], ["Si", 0.6667, 0.6667, 0.4214], ["Si", 0.8333, 0.0, 0.4214], ["Si", 0.6667, 0.1667, 0.4214], ["Si", 0.8333, 0.5, 0.4214], ["Si", 0.0, 0.8333, 0.4214], ["Si", 0.0, 0.3333, 0.4214], ["C", 1.0, 0.5, 0.4082], ["C", 0.1667, 0.8333, 0.4082], ["C", 0.0, 0.0, 0.4082], ["C", 0.1667, 0.3333, 0.4082], ["C", 0.3333, 0.6667, 0.4082], ["C", 0.3333, 0.1667, 0.4082], ["C", 0.5, 0.5, 0.4082], ["C", 0.6667, 0.8333, 0.4082], ["C", 0.5, 1.0, 0.4082], ["C", 0.6667, 0.3333, 0.4082], ["C", 0.8333, 0.6667, 0.4082], ["C", 0.8333, 0.1667, 0.4082], ["Si", 1.0, 0.5, 0.368], ["Si", 0.1667, 0.8333, 0.368], ["Si", 0.0, 0.0, 0.368], ["Si", 0.1667, 0.3333, 0.368], ["Si", 0.3333, 0.6667, 0.368], ["Si", 0.3333, 0.1667, 0.368], ["Si", 0.5, 0.5, 0.368], ["Si", 0.6667, 0.8333, 0.368], ["Si", 0.5, 1.0, 0.368], ["Si", 0.6667, 0.3333, 0.368], ["Si", 0.8333, 0.6667, 0.368], ["Si", 0.8333, 0.1667, 0.368], ["C", 0.1667, 0.6667, 0.3546], ["C", 0.3333, 0.0, 0.3546], ["C", 0.1667, 0.1667, 0.3546], ["C", 0.3333, 0.5, 0.3546], ["C", 0.5, 0.8333, 0.3546], ["C", 0.5, 0.3333, 0.3546], ["C", 0.6667, 0.6667, 0.3546], ["C", 0.8333, 0.0, 0.3546], ["C", 0.6667, 0.1667, 0.3546], ["C", 0.8333, 0.5, 0.3546], ["C", 0.0, 0.8333, 0.3546], ["C", 0.0, 0.3333, 0.3546], ["H", 0.1667, 0.6667, 0.3319], ["H", 0.3333, 0.0, 0.3319], ["H", 0.1667, 0.1667, 0.3319], ["H", 0.3333, 0.5, 0.3319], ["H", 0.5, 0.8333, 0.3319], ["H", 0.5, 0.3333, 0.3319], ["H", 0.6667, 0.6667, 0.3319], ["H", 0.8333, 0.0, 0.3319], ["H", 0.6667, 0.1667, 0.3319], ["H", 0.8333, 0.5, 0.3319], ["H", 0.0, 0.8333, 0.3319], ["H", 0.0, 0.3333, 0.3319], ["Si", 0.9993, 0.4974, 0.9992], ["Si", 0.1656, 0.8327, 0.9994], ["Si", 0.998, 0.0011, 0.9985], ["Si", 0.1689, 0.3309, 0.9996], ["Si", 0.3318, 0.6615, 0.9982], ["Si", 0.3327, 0.1648, 0.999], ["Si", 0.5019, 0.4993, 0.9986], ["Si", 0.6637, 0.8335, 0.9991], ["Si", 0.4975, 0.9931, 0.9996], ["Si", 0.665, 0.3325, 0.0009], ["Si", 0.8363, 0.6641, 0.9991], ["Si", 0.8314, 0.1647, 0.0092], ["C", 0.1659, 0.6647, 0.0124], ["C", 0.3337, 0.9987, 0.0128], ["C", 0.1665, 0.1641, 0.0129], ["C", 0.3339, 0.4983, 0.0128], ["C", 0.4968, 0.8289, 0.013], ["C", 0.4985, 0.3314, 0.0131], ["C", 0.6689, 0.6676, 0.0123], ["C", 0.8317, 0.9978, 0.0138], ["C", 0.6632, 0.1634, 0.0138], ["C", 0.8334, 0.4968, 0.0134], ["C", 0.9998, 0.8344, 0.0125], ["C", 0.0006, 0.332, 0.0135], ["Si", 0.1666, 0.6667, 0.0528], ["Si", 0.3329, 0.9993, 0.053], ["Si", 0.1675, 0.166, 0.0529], ["Si", 0.3341, 0.4999, 0.0528], ["Si", 0.4983, 0.8314, 0.053], ["Si", 0.4993, 0.3334, 0.0531], ["Si", 0.6667, 0.6666, 0.0526], ["Si", 0.8332, 0.9985, 0.0543], ["Si", 0.6651, 0.1659, 0.0545], ["Si", 0.8334, 0.5002, 0.0532], ["Si", 0.0003, 0.8339, 0.0528], ["Si", 0.0009, 0.334, 0.0543], ["C", 0.1667, 0.5, 0.0667], ["C", 0.3333, 0.8333, 0.0667], ["C", 0.1667, 1.0, 0.0667], ["C", 0.3333, 0.3333, 0.0667], ["C", 0.5, 0.6667, 0.0667], ["C", 0.5, 0.1667, 0.0667], ["C", 0.6667, 0.5, 0.0667], ["C", 0.8333, 0.8333, 0.0667], ["C", 0.6667, 1.0, 0.0667], ["C", 0.8333, 0.3333, 0.0667], ["C", 0.0, 0.6667, 0.0667], ["C", 0.0, 0.1667, 0.0667], ["Si", 0.1667, 0.5, 0.1069], ["Si", 0.3333, 0.8333, 0.1069], ["Si", 0.1667, 1.0, 0.1069], ["Si", 0.3333, 0.3333, 0.1069], ["Si", 0.5, 0.6667, 0.1069], ["Si", 0.5, 0.1667, 0.1069], ["Si", 0.6667, 0.5, 0.1069], ["Si", 0.8333, 0.8333, 0.1069], ["Si", 0.6667, 1.0, 0.1069], ["Si", 0.8333, 0.3333, 0.1069], ["Si", 0.0, 0.6667, 0.1069], ["Si", 0.0, 0.1667, 0.1069], ["C", 0.1667, 0.6667, 0.1203], ["C", 0.3333, 0.0, 0.1203], ["C", 0.1667, 0.1667, 0.1203], ["C", 0.3333, 0.5, 0.1203], ["C", 0.5, 0.8333, 0.1203], ["C", 0.5, 0.3333, 0.1203], ["C", 0.6667, 0.6667, 0.1203], ["C", 0.8333, 0.0, 0.1203], ["C", 0.6667, 0.1667, 0.1203], ["C", 0.8333, 0.5, 0.1203], ["C", 0.0, 0.8333, 0.1203], ["C", 0.0, 0.3333, 0.1203], ["Si", 0.1667, 0.6667, 0.1604], ["Si", 0.3333, 0.0, 0.1604], ["Si", 0.1667, 0.1667, 0.1604], ["Si", 0.3333, 0.5, 0.1604], ["Si", 0.5, 0.8333, 0.1604], ["Si", 0.5, 0.3333, 0.1604], ["Si", 0.6667, 0.6667, 0.1604], ["Si", 0.8333, 0.0, 0.1604], ["Si", 0.6667, 0.1667, 0.1604], ["Si", 0.8333, 0.5, 0.1604], ["Si", 0.0, 0.8333, 0.1604], ["Si", 0.0, 0.3333, 0.1604], ["C", 1.0, 0.5, 0.1736], ["C", 0.1667, 0.8333, 0.1736], ["C", 0.0, 0.0, 0.1736], ["C", 0.1667, 0.3333, 0.1736], ["C", 0.3333, 0.6667, 0.1736], ["C", 0.3333, 0.1667, 0.1736], ["C", 0.5, 0.5, 0.1736], ["C", 0.6667, 0.8333, 0.1736], ["C", 0.5, 1.0, 0.1736], ["C", 0.6667, 0.3333, 0.1736], ["C", 0.8333, 0.6667, 0.1736], ["C", 0.8333, 0.1667, 0.1736], ["Si", 1.0, 0.5, 0.2138], ["Si", 0.1667, 0.8333, 0.2138], ["Si", 0.0, 0.0, 0.2138], ["Si", 0.1667, 0.3333, 0.2138], ["Si", 0.3333, 0.6667, 0.2138], ["Si", 0.3333, 0.1667, 0.2138], ["Si", 0.5, 0.5, 0.2138], ["Si", 0.6667, 0.8333, 0.2138], ["Si", 0.5, 1.0, 0.2138], ["Si", 0.6667, 0.3333, 0.2138], ["Si", 0.8333, 0.6667, 0.2138], ["Si", 0.8333, 0.1667, 0.2138], ["C", 0.1667, 0.6667, 0.2272], ["C", 0.3333, 0.0, 0.2272], ["C", 0.1667, 0.1667, 0.2272], ["C", 0.3333, 0.5, 0.2272], ["C", 0.5, 0.8333, 0.2272], ["C", 0.5, 0.3333, 0.2272], ["C", 0.6667, 0.6667, 0.2272], ["C", 0.8333, 0.0, 0.2272], ["C", 0.6667, 0.1667, 0.2272], ["C", 0.8333, 0.5, 0.2272], ["C", 0.0, 0.8333, 0.2272], ["C", 0.0, 0.3333, 0.2272], ["H", 0.1667, 0.6667, 0.2499], ["H", 0.3333, 0.0, 0.2499], ["H", 0.1667, 0.1667, 0.2499], ["H", 0.3333, 0.5, 0.2499], ["H", 0.5, 0.8333, 0.2499], ["H", 0.5, 0.3333, 0.2499], ["H", 0.6667, 0.6667, 0.2499], ["H", 0.8333, 0.0, 0.2499], ["H", 0.6667, 0.1667, 0.2499], ["H", 0.8333, 0.5, 0.2499], ["H", 0.0, 0.8333, 0.2499], ["H", 0.0, 0.3333, 0.2499], ["Sc", 0.0412, 0.418, 0.7706], ["Ca", 0.1375, 0.9902, 0.9364], ["O", 0.1107, 0.9323, 0.89], ["O", 0.5602, 0.3958, 0.7325], ["Sc", 0.895, 0.6371, 0.7739], ["Sc", 0.5413, 0.3152, 0.7725], ["O", 0.2026, 0.1995, 0.6645], ["O", 0.335, 0.1575, 0.9636], ["Sc", 0.1781, 0.0071, 0.6396], ["Sc", 0.3736, 0.4197, 0.7356], ["O", 0.3701, 0.0904, 0.776], ["O", 0.8447, 0.6429, 0.7339], ["Sc", 0.4826, 0.7765, 0.7032], ["O", 0.4673, 0.5672, 0.7001], ["Ca", 0.652, 0.901, 0.7591], ["O", 0.9323, 0.3769, 0.7316], ["O", 0.806, 0.2699, 0.9137], ["Ca", 0.9508, 0.0261, 0.8817], ["Ca", 0.5187, 0.8364, 0.9279], ["O", 0.9871, 0.5875, 0.6847], ["O", 0.6647, 0.3153, 0.6651], ["O", 0.7032, 0.8457, 0.7184], ["O", 0.2076, 0.2108, 0.7287], ["Ca", 0.4884, 0.6481, 0.6455], ["O", 0.979, 0.2113, 0.7814], ["O", 0.652, 0.9799, 0.8029], ["Sc", 0.1437, 0.6841, 0.8118], ["O", 0.5104, 0.0105, 0.8476], ["O", 0.9823, 0.2862, 0.6719], ["O", 0.3096, 0.7838, 0.9119], ["O", 0.2133, 0.4719, 0.7389], ["Ca", 0.8217, 0.8354, 0.647], ["O", 0.279, 0.6642, 0.6835], ["Ca", 0.1738, 0.1417, 0.7756], ["O", 0.3312, 0.041, 0.6696], ["O", 0.7653, 0.6557, 0.6802], ["Sc", 0.21, 0.074, 0.6978], ["O", 0.5786, 0.6991, 0.8428], ["O", 0.8522, 0.1639, 0.6173], ["O", 0.5074, 0.4858, 0.6182], ["Ca", 0.9503, 0.209, 0.9424], ["O", 0.0285, 0.9249, 0.674], ["Ca", 0.7021, 0.6995, 0.941], ["O", 0.5103, 0.6499, 0.7598], ["Sc", 0.5031, 0.1554, 0.9439], ["O", 0.5063, 0.9986, 0.9648], ["Sc", 0.9684, 0.7148, 0.8813], ["Sc", 0.1167, 0.5635, 0.7133], ["Ca", 0.4532, 0.2975, 0.6517], ["O", 0.1405, 0.9064, 0.725], ["O", 0.4867, 0.1207, 0.9035], ["O", 0.4313, 0.8548, 0.7391], ["Sc", 0.6686, 0.1493, 0.883], ["O", 0.003, 0.4869, 0.9647], ["O", 0.1667, 0.8348, 0.9646], ["Ca", 0.7579, 0.4043, 0.7081], ["O", 0.1678, 0.3564, 0.6167], ["O", 0.3265, 0.6678, 0.6183], ["Ca", 0.3594, 0.861, 0.6483], ["O", 0.8366, 0.6842, 0.6163], ["O", 0.8453, 0.6525, 0.9651], ["O", 0.0111, 0.6011, 0.9095], ["O", 0.974, 0.4946, 0.6162], ["O", 0.9505, 0.5086, 0.7962], ["Ca", 0.3281, 0.4443, 0.9339], ["Ca", 0.3076, 0.9169, 0.877], ["O", 0.6899, 0.5222, 0.7918], ["Sc", 0.6642, 0.6438, 0.7175], ["O", 0.9847, 0.0113, 0.9643], ["O", 0.8231, 0.7843, 0.8973], ["O", 0.0798, 0.2586, 0.904], ["Sc", 0.0401, 0.1986, 0.6416], ["O", 0.6678, 0.8521, 0.9651], ["Ca", 0.7668, 0.4274, 0.8285], ["O", 0.6584, 0.3154, 0.9664], ["Ca", 0.0109, 0.2295, 0.7151], ["O", 0.0074, 0.0116, 0.6173], ["Ca", 0.0015, 0.4031, 0.8837], ["O", 0.5649, 0.8866, 0.6689], ["O", 0.5134, 0.0225, 0.6169], ["Ca", 0.827, 0.5248, 0.6462], ["O", 0.1583, 0.3271, 0.9658], ["Sc", 0.9706, 0.7539, 0.7001], ["O", 0.1345, 0.6588, 0.7507], ["O", 0.6495, 0.2371, 0.7974], ["Ca", 0.8239, 0.4664, 0.9364], ["Ca", 0.5025, 0.5607, 0.8033], ["O", 0.7616, 0.5429, 0.8682], ["O", 0.1745, 0.8434, 0.6174], ["Ca", 0.1286, 0.5133, 0.6477], ["Sc", 0.839, 0.1625, 0.8147], ["O", 0.6561, 0.8197, 0.6169], ["O", 0.3276, 0.657, 0.9633], ["O", 0.105, 0.7034, 0.8515], ["O", 0.5162, 0.6118, 0.909], ["Sc", 0.6464, 0.6404, 0.8772], ["O", 0.8583, 0.0248, 0.8391], ["O", 0.826, 0.2714, 0.8506], ["O", 0.6784, 0.9685, 0.888], ["O", 0.5082, 0.5009, 0.9645], ["Sc", 0.2488, 0.8866, 0.758], ["Sc", 0.4934, 0.034, 0.8057], ["Sc", 0.1696, 0.6796, 0.9407], ["O", 0.376, 0.353, 0.7786], ["O", 0.3387, 0.8267, 0.7935], ["O", 0.2174, 0.5408, 0.7977], ["Sc", 0.3307, 0.6666, 0.7649], ["Ca", 0.686, 0.1243, 0.6506], ["O", 0.071, 0.813, 0.7881], ["Sc", 0.6395, 0.9051, 0.8458], ["O", 0.3298, 0.1642, 0.615]]}, "definitions": "The barrier for holes is the channel's valence edge less the insulator's, and that for electrons is the insulator's conduction edge less the channel's. By our own rule, the glass's valence edge passes over one filled level for every 20 anions, which in oxides usually puts it 0.2 to 0.7 eV under the highest, and with nitrogen can put it further. Its conduction edge passes over up to as many empty levels that are spread over fewer than ten atoms.", "run_times": ["r²SCAN and HSE06 on the channel's crystal (8 atoms): 8 s on 16 vCPUs (Intel Xeon).", "melt, quench and vibrations of the glass with PET-MAD, 6 runs (108 atoms): 1,427 to 1,481 s each on 4 vCPUs (Intel Xeon).", "r²SCAN relaxation of the glass in the DFT code, 6 runs (108 atoms): 115 to 456 s each on 16 vCPUs (AMD EPYC).", "levels of the glass in the DFT code, once with HSE06 and twice with dielectric-dependent PBE0, 6 runs (108 atoms): 247 to 586 s each on 16 vCPUs (AMD EPYC, Intel Xeon).", "melt and quench of the insulator on the channel with PET-MAD, 10 runs (279 atoms): 762 to 2,380 s each on 16 vCPUs (AMD EPYC, Intel Xeon).", "r²SCAN relaxation of the stack in the DFT code, 10 runs (375 atoms): 216 to 611 s each on 16 vCPUs (AMD EPYC, Intel Xeon)."]}